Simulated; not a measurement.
{"formula": "PrNiSb2", "space_group": "P4/nmm", "property": "plasma frequency and Fermi velocity", "method": {"name": "r²SCAN", "program": "Our DFT code and BoltzTraP2 26.3.1", "known_error": "In our tests on 28 metals, its plasma frequencies missed the measured ones by 13% in the median and were mostly too high, most of all in the magnets Fe and FeSn, at 1.7 and 2.6 times the measured."}, "notes": ["BoltzTraP2 interpolated the bands from 1680 irreducible k-points. The sums over the Fermi surface are at 300 K, without spin–orbit coupling. The plasma frequency is Drude's, unscreened. All electrons are taken to have one mean free path λ, which isn't calculated. Correlations that make electrons heavier are left out.", "The remaining notes are on the crystal's structure and ground state.", "Pr is calculated as trivalent, with its 4f electrons held in the core, so their moment and levels are left out. Its PAW file is pslibrary's, regenerated with an added f projector that was set by agreement with VASP.", "The ground state's values with spin–orbit coupling are our DFT code's without it, plus the changes that VASP finds in r²SCAN, since our DFT code can't add it with our PAW files that hold 4f electrons in the core."], "structure": {"origin_choice": 2, "cell": {"a": 4.397, "c": 9.921}, "sites": [["Pr", "2c", 0.25, 0.25, 0.2428], ["Ni", "2a", 0.75, 0.25, 0], ["Sb", "2b", 0.75, 0.25, 0.5], ["Sb", "2c", 0.25, 0.25, 0.8734]], "relaxed_in": "r²SCAN", "starting_structure": "a calculated one from the Materials Project"}, "values": {"plasma_frequency_eV": 3.66, "rms_fermi_velocity_1e5_m_per_s": 4.62, "resistivity_times_mean_free_path_1e-16_ohm_m2": 18.9, "lowest_plasma_frequency_eV": 2.12, "highest_plasma_frequency_eV": 4.22, "resistivity_times_mean_free_path_along_best_axis_1e-16_ohm_m2": 14.7, "resistivity_times_mean_free_path_along_worst_axis_1e-16_ohm_m2": 44.9}, "ground_state": {"method": "r²SCAN", "program": "our DFT code", "energy_above_hull_meV_per_atom": 44, "magnetic_order_without_4f_moments": "none"}, "notes_on_the_results": {"notes": ["The plasma frequency is 4.22 eV in the ab plane and 2.12 along c, with a root mean square of 3.66. On their own k-mesh, these sums have 0.58 states per eV and atom at the Fermi level.", "The resistivity times λ is 14.7 × 10⁻¹⁶ Ω m² in the ab plane and 44.9 along c, with a harmonic mean of 18.9."]}, "run_times": {"this_property": ["Our DFT code, r²SCAN single point with band energies (8 atoms, 256 k-points, bands at 50 k-points): 15 s on 4 vCPUs (AMD EPYC).", "Our DFT code, r²SCAN single point with band energies, 8 runs (8 atoms, 256 k-points): from 10 s (bands at 126 k-points) to 35 s (bands at 1,680 k-points) on 16 vCPUs, summing to 2.5 min.", "BoltzTraP2, band interpolation and Boltzmann transport, 5 runs (8 atoms, 6 bands): from 6 s (50 irreducible k-points) to 35 s (1,680 irreducible k-points) on 4 vCPUs (AMD EPYC), summing to 66 s.", "Together these used 46 vCPU-minutes."]}}